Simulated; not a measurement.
{"formula": "Sr2CaMg6", "space_group": "P6/mmm", "property": "plasma frequency and Fermi velocity", "method": {"name": "r²SCAN", "program": "The DFT code and BoltzTraP2 26.3.1", "known_error": "In our tests on 28 metals, its plasma frequencies missed the measured ones by 13% in the median and were mostly too high, most of all in the magnets Fe and FeSn, at 1.7 and 2.6 times the measured."}, "notes": ["BoltzTraP2 interpolated the bands from 2880 irreducible k-points. The sums over the Fermi surface are at 300 K, without spin–orbit coupling. The plasma frequency is Drude's, unscreened. All electrons are taken to have one mean free path λ, which isn't calculated. Correlations that make electrons heavier are left out."], "values": {"plasma_frequency_eV": 3.89, "rms_fermi_velocity_1e5_m_per_s": 4.71, "resistivity_times_mean_free_path_1e-16_ohm_m2": 18.8, "lowest_plasma_frequency_eV": 3.61, "highest_plasma_frequency_eV": 4.4, "resistivity_times_mean_free_path_along_best_axis_1e-16_ohm_m2": 15.4, "resistivity_times_mean_free_path_along_worst_axis_1e-16_ohm_m2": 21.1}, "structure": {"cell": {"a": 9.381, "c": 3.716}, "sites": [["Sr", "2c", "1/3", "2/3", 0], ["Ca", "1a", 0, 0, 0], ["Mg", "6k", 0.3288, 0, 0.5]], "relaxed_in": "r²SCAN", "starting_structure": "a calculated one from the Alexandria database"}, "ground_state": {"method": "r²SCAN", "program": "dft", "energy_above_hull_meV_per_atom": 111, "magnetic_order": "none"}, "notes_on_the_results": {"notes": ["The plasma frequency is 3.61 eV in the ab plane and 4.40 along c, with a root mean square of 3.89. On their own k-mesh, these sums have 0.82 states per eV and atom at the Fermi level.", "The resistivity times λ is 21.1 × 10⁻¹⁶ Ω m² in the ab plane and 15.4 along c, with a harmonic mean of 18.8."]}, "run_times": {"this_property": ["r²SCAN single point with band energies (9 atoms, 275 k-points, bands at 35 k-points): 37 s on 4 vCPUs (Intel Xeon).", "r²SCAN single point with band energies, 11 runs (9 atoms, 275 k-points): from 8 s (bands at 432 k-points) to 53 s (bands at 1,440 k-points) on 16 vCPUs, summing to 3.9 min.", "BoltzTraP2, band interpolation and Boltzmann transport, 6 runs (9 atoms): from 6 s (7 bands, 35 irreducible k-points) to 73 s (8 bands, 2,880 irreducible k-points) on 4 vCPUs (AMD EPYC), summing to 2.0 min.", "Together these used 72 vCPU-minutes."]}}